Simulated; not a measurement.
{"formula": "Ti3GaC", "space_group": "Pmmm", "property": "electric field gradients and quadrupole couplings", "method": {"name": "r²SCAN", "program": "dft", "known_error": "In our tests on 74 crystals, none a known magnet or with a U, 83 quadrupole couplings lay typically 10% from the measured ones, but small ones can be far off, and in four salts with nearly degenerate d orbitals Fe's Mössbauer splittings were mostly 1.6 to 3 times too large."}, "notes": ["The gradients are for atoms at rest. Vzz is the tensor's principal value of largest size. A coupling is the size of eQVzz/h, for the isotope's tabulated quadrupole moment Q (Stone, IAEA, INDC(NDS)-0833, 2021). A site's number counts its element's sites in the structure's order.", "The gradients are those of the magnetic state, whose order, uneven filling of the orbitals or slight distortion can give a site a gradient or an asymmetry that the structure's symmetry forbids. Where it makes a site's atoms differ, the largest is given. An NQR line leaves out the hyperfine field of that order, which would split it."], "caution": "Some of these results are doubtful; see the notes after them.", "values": {"sites": {"Ti1": {"Vzz_1e21_V_per_m2": -11.5, "asymmetry": 0.42, "isotope": "49Ti", "quadrupole_coupling_size_MHz": 68.7, "highest_NQR_line_MHz": 14.5}, "Ti2": {"Vzz_1e21_V_per_m2": 4.92, "asymmetry": 0.25, "isotope": "49Ti", "quadrupole_coupling_size_MHz": 29.4, "highest_NQR_line_MHz": 6.26}, "Ga": {"Vzz_1e21_V_per_m2": 8.36, "asymmetry": 0.04, "Vzz_axis": "along a (towards a neighbouring Ga)", "isotope": "69Ga", "quadrupole_coupling_size_MHz": 34.6, "highest_NQR_line_MHz": 17.3}, "C": {"Vzz_1e21_V_per_m2": -0.62, "asymmetry": 0.6}}}, "structure": {"cell": {"a": 3.058, "b": 4.094, "c": 5.736}, "sites": [["Ti", "1a", 0, 0, 0], ["Ti", "2t", 0.5, 0.5, 0.2517], ["Ga", "1c", 0, 0, 0.5], ["C", "1e", 0, 0.5, 0]], "relaxed_in": "r²SCAN", "starting_structure": "a calculated one from the Alexandria database"}, "ground_state": {"method": "r²SCAN", "program": "dft", "energy_above_hull_meV_per_atom": 112, "magnetic_order": "antiferromagnetic"}, "notes_on_the_results": {"notes": ["By Löwdin's projections, Ga's p orbital along the axis of Vzz holds 0.75 electrons, and the two across it 0.97 each on average. These counts move charge from anions to cations, so they compare only between sites with like neighbours, and to about 0.03 electron. In our tests such counts followed large changes of a gradient, but not always those of about 10%.", "At Ti1, Ti2 and C, a coarser mesh of k-points may change the gradient by up to a quarter, or by 0.04 × 10²¹ V/m² where it is small.", "The remaining notes are on the crystal's structure and ground state.", "The crystal lies 112 meV per atom above another structure of this formula, one from OQMD in space group Cmcm.", "Only some starts reach its moments, and DFT often gives such a metal moments that the real one lacks, so this one's may not be real."]}, "run_times": {"this_property": ["r²SCAN single point with electric field gradients, 2 runs (10 atoms, spin-polarised): 55 s (2,700 k-points) and 57 s (1,440 k-points) on 16 vCPUs (Intel Xeon).", "r²SCAN single point (10 atoms, 576 k-points, spin-polarised): 32 s on 16 vCPUs (Intel Xeon).", "Together these used 38 vCPU-minutes."]}}